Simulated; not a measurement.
{"formula": "CrB2", "space_group": "P6/mmm", "property": "surface energy and work function", "of": {"face": "(1 0 -1 1)", "termination": "B, with Cr at 0.33 Å beneath it as cut"}, "method": {"name": "r²SCAN on a slab", "program": "dft", "known_error": "In our r²SCAN tests on four faces of Fe and Ni, work functions were 0.25 to 1.0 eV too low, and Fe's mean surface energy matched measurement; other magnets' are untested."}, "notes": ["The slab was started in the crystal's magnetic order, and no other was tried at the face.", "The surface stress is rough: in our test on one face of a metal, it went from 0.8 to 1.9 N/m with the mesh and the thickness.", "The moments are sizes, for each element's outermost atoms, however deep those lie. Each is within a sphere whose radius is about 0.4 of its atom's shortest bond, so a change in that bond at the face changes the value by that alone.", "The cut breaks 50.5 Cr–B (2.30 to 2.31 Å), 16.8 Cr–Cr (2.96 to 2.98 Å) and 8.4 B–B (1.72 Å) bonds per nm², for the two new faces together.", "The slab is bare and stoichiometric. A learned potential (PET-OMat) chose its cut and starting positions, from which r²SCAN relaxed it. A reconstruction may have been missed, and no other thickness was tried.", "The remaining notes are on the crystal's structure and ground state.", "A non-collinear magnetic order, of which none was calculated, may be lower.", "r²SCAN can give a metal moments that are too large, or that the real one lacks, and can choose the wrong order."], "caution": "The crystal's structure or ground state is in some doubt; see the notes after the results.", "structure": {"cell": {"a": 2.964, "c": 3.082}, "sites": [["Cr", "1a", 0, 0, 0], ["B", "2d", "1/3", "2/3", 0.5]], "relaxed_in": "r²SCAN", "starting_structure": "a measured one from the Crystallography Open Database", "slab": {"atoms": 36, "thickness_A": 11.9, "surface_cell": {"a": 4.29, "b": 5.96, "gamma": 111.8}}}, "values": {"surface_energy_J_per_m2": 2.14, "work_function_eV": 4.94, "tensile_surface_stress_averaged_over_directions_N_per_m": 4.9, "outer_atoms_move_out_from_slab_middle_A": {"B": -0.05}, "moment_within_spheres_of_topmost_atoms_μB": {"Cr": 2.14}, "their_moment_within_spheres_in_the_crystal_μB": {"Cr": 1.91}}, "measured": ["Measured on CrB2 (P6/mmm): work function 3.36 eV."], "ground_state": {"method": "r²SCAN", "program": "dft", "energy_above_hull_meV_per_atom": 0, "magnetic_order": "antiferromagnetic"}, "notes_on_the_results": {"notes": ["The remaining notes are on the crystal's structure and ground state.", "In its magnetic order, a distortion strains the crystal by up to 0.5%, which is averaged out in the structure that is given."]}, "run_times": {"this_property": ["The learned potential PET-OMat, first guess at the structure, which DFT may not use (6 atoms): 9 s on 4 vCPUs (Intel Xeon).", "The learned potential PET-OMat, screening and relaxations of candidate slabs, 3 runs (at most 96 atoms): from 29 s (1 face) to 2.0 min (12 faces) on 16 vCPUs, summing to 3.0 min.", "r²SCAN relaxation in a fixed cell, 4 runs (spin-polarised, cell with vacuum): from 3.0 min (24 atoms, 104 k-points, 5 steps) to 6.3 min (36 atoms, 78 k-points, 6 steps) on 16 vCPUs, summing to 18 min.", "r²SCAN single point, 7 runs (spin-polarised): from 14 s (6 atoms, 4,598 k-points) to 2.4 min (36 atoms, 130 k-points, cell with vacuum) on 16 vCPUs (AMD EPYC), summing to 9.3 min.", "Together these used 8.1 vCPU-hours.", "These runs were for 4 cuts of its faces together."]}}